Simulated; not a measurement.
{"formula": "ErPt4In", "space_group": "F-43m", "property": "plasma frequency and Fermi velocity", "method": {"name": "r²SCAN", "program": "Our DFT code and BoltzTraP2 26.3.1", "known_error": "In our tests on 28 metals, its plasma frequencies missed the measured ones by 13% in the median and were mostly too high, most of all in the magnets Fe and FeSn, at 1.7 and 2.6 times the measured."}, "notes": ["BoltzTraP2 interpolated the bands from 72 irreducible k-points. The sums over the Fermi surface are at 300 K, without spin–orbit coupling. The plasma frequency is Drude's, unscreened. All electrons are taken to have one mean free path λ, which isn't calculated. Correlations that make electrons heavier are left out.", "The remaining notes are on the crystal's structure and ground state.", "Er is calculated as trivalent, with its 4f electrons held in the core, so their moment and levels are left out. Its PAW file is pslibrary's, regenerated with an added f projector that was set by agreement with VASP.", "The ground state's values with spin–orbit coupling are our DFT code's without it, plus the changes that VASP finds in r²SCAN, since our DFT code can't add it with our PAW files that hold 4f electrons in the core."], "values": {"plasma_frequency_eV": 3.79, "rms_fermi_velocity_1e5_m_per_s": 4.09, "resistivity_times_mean_free_path_1e-16_ohm_m2": 14.5}, "structure": {"cell": {"a": 7.562}, "sites": [["Er", "4a", 0, 0, 0], ["Pt", "16e", 0.6247, 0.6247, 0.6247], ["In", "4c", 0.25, 0.25, 0.25]], "relaxed_in": "r²SCAN", "starting_structure": "a calculated one from the Materials Project"}, "ground_state": {"method": "r²SCAN", "program": "our DFT code", "energy_above_hull_meV_per_atom": 102, "magnetic_order_without_4f_moments": "none"}, "notes_on_the_results": {"notes": ["On their own k-mesh, these sums have 0.59 states per eV and atom at the Fermi level."]}, "run_times": {"this_property": ["Our DFT code, r²SCAN single point with band energies, 3 runs (6 atoms, 432 k-points): from 6 s (bands at 35 k-points) to 16 s (bands at 320 k-points) on 4 vCPUs (AMD EPYC), summing to 29 s.", "BoltzTraP2, band interpolation and Boltzmann transport, 2 runs (6 atoms, 3 bands): 6 s (72 irreducible k-points) and 7 s (35 irreducible k-points) on 4 vCPUs (AMD EPYC).", "Together these used 2.8 vCPU-minutes."]}}